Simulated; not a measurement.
{"formula": "NiTeO4", "space_group": "P2/m", "property": "refractive index and optical absorption", "method": {"name": "r²SCAN+U+rVV10 by independent particles, moved to HSE06's gap, without excitons, local fields, phonons or spin–orbit coupling", "program": "dft", "known_error": "We have no test on magnets, and in our tests on 54 other crystals with direct gaps over 1.2 eV, it missed the refractive index measured below the gap by 3% on average."}, "notes": ["In a magnet one shift for all transitions is crude, and those within an ion's own shell, which colour many such crystals, are missing. Local fields would lower the index and the absorption most for light polarised perpendicular to its layers. In our tests on four layered semiconductors, that index less the one within the layers was 0.2 to 0.6 too high, so a large birefringence may be half the real one, and a small one many times too small or of the wrong sign. If p, d or f levels of Te form a band edge, spin–orbit coupling mixes them, which can brighten a weak or forbidden transition, though not one that parity forbids, and can shrink the spread between polarisations.", "The onsets share the error of HSE06's gap. In our tests on 44 magnetic insulators of 3d metals, HSE06 missed the measured gap, mostly an edge of absorption, by 0.7 eV on average, and was usually too wide.", "The remaining notes are on the crystal's structure and ground state.", "In our tests on oxides of divalent Mn or Ni, the gap in r²SCAN with a U was mostly too narrow, by up to 1.8 eV.", "r²SCAN+U+rVV10 can choose the wrong magnetic order, or give one to a crystal that really has none."], "caution": "The crystal's structure or ground state is in some doubt; see the notes after the results.", "values": {"refractive_index_at_long_wavelengths": 1.99, "electronic_permittivity": 3.95, "refractive_index_at_589_nm": 2.04, "refractive_index_at_589_nm_by_polarisation": {"nearly perpendicular to the bc plane": 1.88, "along b": 2.09, "at 8° from c": 2.13}, "birefringence_at_long_wavelengths": 0.238, "birefringence_at_589_nm": 0.256, "abbe_number": null, "onset_of_direct_absorption_at_1_per_μm_eV": 3.52, "onset_above_band_gap_eV": 0.92, "onset_of_direct_absorption_at_10_per_μm_eV": 4.73, "direct_absorption_at_589_nm_per_μm": 0, "efficiency_of_an_ideal_solar_cell_0.5_μm_thick_by_direct_absorption_percent": 2.2}, "structure": {"cell": {"a": 4.706, "b": 3.061, "c": 5.292, "beta": 110.82}, "sites": [["Ni", "1a", 0, 0, 0], ["Te", "1f", 0, 0.5, 0.5], ["O", "2m", 0.2397, 0, 0.7201], ["O", "2n", 0.2062, 0.5, 0.2553]], "relaxed_in": "r²SCAN+U+rVV10 (U = 2.4 eV on Ni)", "starting_structure": "a calculated one from the Alexandria database"}, "ground_state": {"method": "r²SCAN+U+rVV10", "program": "dft", "energy_above_hull_meV_per_atom": 159, "magnetic_order": "antiferromagnetic"}, "notes_on_the_results": {"notes": ["Every transition is moved up by 1.08 eV, which makes the least direct gap 2.60 eV, as in HSE06. That is also its band gap.", "The transition across r²SCAN+U+rVV10's least direct gap is forbidden or nearly so: its Kane energy 2|p|²/m is under 0.01 eV. The first transition at that point whose mean Kane energy is 1 eV or more lies 1.29 eV higher.", "Direct absorption that is under 1 per μm, but can still matter in a thick piece, begins at the least direct gap of 2.60 eV.", "Some polarisation reaches 1 per μm at 3.25 eV, and at 3.86 eV all of them do, a spread of 0.60 eV. The first polarisation lies along b and the last at 55° from a, 90° apart.", "Up to 10 eV, the mean ε₂, smoothed by 0.1 eV, has peaks of 2.8 at 6.1 eV and 3.0 at 7.2 eV.", "The mean index rises by 0.0402 from 656 to 486 nm, for an Abbe number of 25.8, which doesn't count, since the crystal absorbs at or near those wavelengths.", "Sunlight (AM1.5G) offers 5.1 mA/cm² above the band gap of 2.60 eV, of which a film 500 nm thick on a mirror, with no reflection at its front, absorbs 1.1. With only the radiative loss of a perfect absorber with that gap, a film's efficiency would be 2.2%.", "The remaining notes are on the crystal's structure and ground state.", "The crystal lies 159 meV per atom above another structure of this formula, one from the Materials Project in space group P2_1/c."]}, "run_times": {"this_property": ["HSE06 single point with band energies (12 atoms, 70 k-points, bands at 4 k-points, spin-polarised): 24 s on 16 vCPUs (AMD EPYC).", "r²SCAN+U+rVV10 single point with independent-particle optics (12 atoms, 252 k-points, 101 bands, k·p interpolation between the k-points, spin-polarised): 39 s on 16 vCPUs (AMD EPYC).", "r²SCAN+U+rVV10 single point with independent-particle optics (12 atoms, 252 k-points, 1 k-point for the optics, 27 empty bands, spin-polarised): 20 s on 16 vCPUs (AMD EPYC).", "Together these used 22 vCPU-minutes."]}}